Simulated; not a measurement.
{"material": "amorphous SiO₂/largely crystalline HfO₂ with an oxide layer of 75% Pa and 25% Ga", "family": "dipole layers between amorphous silica and largely crystalline hafnia", "design": {"dopant": "Pa", "codopant": "Ga", "share": 25}, "added_cations_1e14_per_cm2": {"Ga": 1.81, "Pa": 5.44}, "method": "Learned potentials made this structure. NEP89 quenched the two films, and PET-MAD relaxed them, and then, with every mass set to 25 u, melted the middle of the stack at 5000 K, held it at 3200 K for 4.5 ps, cooled it to 1400 K in 9 ps and then to 100 K, and relaxed it. r²SCAN at 500 eV (PAW, Γ point, dipole correction) then relaxed it for up to 12 steps, towards 0.12 eV/Å. Atoms tagged 0 stayed where the potentials put them, and those tagged 2 moved as one body. The undoped stacks' and crystalline oxides' values were calculated beforehand in the DFT code, with the same PAW files. A threshold shift is the vacuum step of a blank, which is the same stack with a layer of HfO₂, less this stack's.", "check_against_measurements": "This method missed its check: for six elements, differences between mean shifts were 0.32 V off, where 0.25 was allowed and predicting no change gives 0.44. That supports a large change's direction, and not its size. The other quantities are unchecked. No measured shift was compared for Ga. No measured shift was compared for Pa.", "limits": "There is no silicon channel, gate metal or fixed charge, and the layer was put at the interface by hand. The potentials have no explicit long-range electrostatics. PET-MAD's energies favour large dipoles more than r²SCAN's do, so it probably exaggerates differences between layers. The slab's free faces can set its gap. The melt's height is fixed by an assumed volume for each oxide, which the added thickness mostly repeats.", "note": "This is one small glass. Its step scatters from glass to glass by 0.6 to 1.2 V, depending on the layer, so only the mean of many is a prediction. A state's shares are as the DFT code divides it among the atoms, and another division would give other shares.", "zero_of_the_shifts": "The blank only adds HfO₂ to HfO₂, which should shift nothing, yet its vacuum step lies 0.26 ± 0.05 V from that of the stack with no layer, for an unknown cause. So the zero of these shifts is unsure by about that much, and those from the blank were mostly more negative than the measured ones. This layer's mean shift is negative from the blank and positive from the stack with no layer, so the calculation doesn't show which way it moves a threshold.", "threshold_shift_of_all_cells_V": {"mean": -0.136, "standard_error": 0.065, "cells": 128, "mean_from_the_stack_with_no_layer": 0.129}, "r2SCAN": {"vacuum_step_hafnia_less_silica_eV": -1.304, "slab_gap_eV": 3.068, "highest_filled_state_shares": {"O": 0.95, "Si": 0.0, "Hf": 0.05, "Pa": 0.0, "Ga": 0.0}, "lowest_empty_state_shares": {"O": 0.1, "Si": 0.0, "Hf": 0.01, "Pa": 0.88, "Ga": 0.0}, "threshold_shift_V": -0.695, "largest_force_left_eV_per_angstrom": 0.096, "dopants": {"Ga": {"effective_coordination_number": 3.73, "oxygen_bond_angstrom": 1.839, "share_of_its_oxygens_on_Si": 0.12, "share_of_its_oxygens_on_Hf": 0.75}, "Pa": {"effective_coordination_number": 5.27, "oxygen_bond_angstrom": 2.166, "share_of_its_oxygens_on_Si": 0.24, "share_of_its_oxygens_on_Hf": 0.62}}, "Si_O_Si_bridges": 42, "oxygens_on_one_Si": 12, "O_O_bonds": 0}, "HSE06_on_that_structure": {"vacuum_step_hafnia_less_silica_eV": -1.411, "slab_gap_eV": 4.555}, "structure_from_the_learned_potentials": {"cell_angstrom": [10.5, 10.5, 29.0], "elements": "O O O O Si O O Si O O O Si O O Si O O Si O O O O O O O O O O Si O Si O Si O O Si O Si O O O O Si O Si O O Si O O Si Si Si O O Si O O O O O Si Si O Si Si O Si Si Si O O O O O O O O O O O Hf Hf O Hf Hf O O O O O O O O O O O O O Hf O Hf O Hf O O O Hf O O O O Hf O O O O O Hf O Hf O Hf Hf Hf Hf Hf Hf Hf Hf O O O Hf Hf O O Hf O O O Hf O Hf O O Pa Pa Ga Pa O O Pa Ga O O O O O O O O O O O Pa O O O Pa", "tags": "10111101010011110011001101001001100010001001010101010111000000010100100111211111222121211122212122222212121112221111221211211111212212222222111211111111111111111111111111", "positions_angstrom": [[1.17, 1.531, 10.005], [8.316, 8.392, 5.204], [2.739, 0.386, 16.998], [0.745, 0.888, 18.487], [1.472, 1.22, 11.616], [8.703, 3.858, 12.524], [6.318, 6.711, 5.025], [7.975, 7.644, 13.491], [1.421, 1.264, 5.279], [6.374, 0.141, 10.022], [6.534, 1.057, 5.704], [5.37, 5.598, 5.717], [3.991, 9.711, 9.93], [4.336, 5.421, 9.507], [8.952, 7.594, 10.596], [0.805, 2.351, 12.564], [9.181, 1.003, 5.345], [1.27, 0.757, 8.576], [9.007, 8.748, 14.148], [8.164, 1.814, 10.99], [0.269, 9.429, 5.48], [5.67, 9.144, 5.512], [6.931, 4.224, 10.622], [3.127, 7.552, 8.586], [2.613, 5.385, 7.32], [3.901, 3.717, 11.639], [7.86, 4.992, 7.881], [8.038, 2.604, 7.062], [4.244, 2.215, 11.277], [3.978, 0.631, 5.48], [2.709, 4.539, 5.936], [9.167, 6.29, 9.698], [2.72, 8.754, 9.557], [3.137, 3.019, 6.233], [5.168, 0.045, 7.777], [8.206, 8.943, 8.104], [1.472, 9.664, 9.058], [0.126, 0.5, 5.862], [1.202, 4.577, 5.343], [2.591, 0.856, 7.649], [0.984, 10.244, 12.089], [9.595, 8.329, 7.525], [6.825, 8.054, 5.786], [3.828, 6.607, 12.711], [2.78, 1.459, 6.148], [4.344, 1.813, 9.682], [8.992, 4.563, 5.542], [8.306, 3.442, 11.021], [10.44, 6.802, 5.551], [5.566, 7.657, 11.153], [10.389, 5.257, 6.024], [1.108, 8.627, 12.001], [3.793, 6.082, 8.16], [10.364, 8.066, 11.184], [9.378, 3.75, 9.802], [6.923, 0.867, 11.366], [3.939, 5.173, 5.048], [8.042, 10.459, 7.538], [7.034, 8.044, 7.415], [0.086, 0.824, 7.475], [4.993, 6.322, 7.117], [9.786, 8.22, 5.91], [7.77, 4.099, 6.531], [8.294, 8.776, 9.694], [9.235, 4.966, 8.75], [4.955, 0.356, 9.304], [6.305, 4.276, 5.873], [5.329, 0.082, 6.154], [0.096, 2.273, 14.041], [7.97, 1.132, 6.426], [10.423, 5.112, 7.659], [2.435, 8.268, 11.108], [2.226, 8.925, 19.414], [9.249, 1.388, 13.791], [5.675, 7.038, 23.921], [9.94, 7.098, 20.304], [6.398, 10.336, 16.373], [2.176, 3.295, 17.318], [4.619, 8.25, 17.746], [1.049, 1.382, 15.041], [8.438, 1.787, 22.158], [1.718, 8.784, 23.547], [4.304, 0.035, 22.448], [4.099, 0.41, 20.215], [9.552, 3.537, 22.448], [5.532, 5.119, 19.781], [5.716, 5.282, 21.965], [8.716, 6.326, 14.153], [4.886, 1.803, 18.011], [6.872, 5.214, 16.083], [8.117, 7.033, 23.973], [2.865, 0.035, 23.972], [3.189, 5.285, 22.16], [4.479, 6.92, 20.29], [0.424, 7.037, 23.919], [4.542, 3.37, 20.295], [5.675, 3.534, 23.923], [0.467, 8.783, 21.962], [2.866, 3.534, 23.975], [1.717, 5.284, 23.547], [8.116, 0.034, 23.971], [6.97, 8.784, 23.548], [0.516, 5.471, 18.497], [1.718, 1.782, 23.547], [7.356, 2.722, 15.461], [0.466, 5.285, 21.961], [6.172, 9.928, 19.298], [7.613, 9.752, 17.914], [9.598, 3.633, 20.335], [3.188, 1.786, 22.159], [8.44, 8.784, 22.158], [8.437, 5.286, 22.157], [7.917, 4.39, 14.298], [1.811, 3.346, 20.023], [0.708, 8.777, 16.115], [5.629, 0.886, 14.192], [8.116, 3.536, 23.975], [5.716, 1.777, 21.965], [10.454, 7.354, 15.012], [0.465, 1.776, 21.963], [0.626, 0.16, 16.561], [6.304, 4.949, 13.273], [6.968, 1.783, 23.549], [4.262, 8.809, 19.539], [0.335, 8.945, 19.878], [6.043, 3.531, 16.888], [9.621, 1.938, 19.266], [5.504, 6.825, 16.669], [4.303, 3.536, 22.451], [5.944, 1.563, 19.724], [2.866, 7.034, 23.973], [5.716, 8.782, 21.965], [9.427, 8.744, 18.382], [9.554, 0.036, 22.446], [6.968, 5.284, 23.549], [3.188, 8.785, 22.158], [0.425, 3.537, 23.917], [4.304, 7.037, 22.448], [5.676, 0.036, 23.921], [0.424, 0.035, 23.919], [7.83, 1.192, 18.863], [0.568, 4.335, 16.697], [10.192, 3.644, 14.834], [9.554, 7.035, 22.446], [3.731, 9.533, 14.042], [6.646, 3.5, 18.877], [5.306, 5.353, 11.462], [8.857, 6.512, 18.391], [0.625, 4.74, 20.145], [7.694, 0.408, 14.705], [7.319, 7.783, 17.282], [1.413, 5.859, 15.157], [4.793, 8.706, 12.592], [2.811, 6.572, 14.233], [9.769, 0.073, 20.378], [4.95, 5.237, 17.818], [4.163, 6.936, 15.332], [9.745, 6.098, 16.497], [7.169, 10.239, 12.486], [9.864, 3.091, 17.631], [4.556, 2.805, 15.722], [5.692, 1.819, 11.87], [6.474, 8.023, 13.961], [8.025, 7.335, 11.894], [3.084, 1.233, 11.901], [2.782, 2.018, 18.864], [7.281, 6.129, 19.573], [9.049, 0.196, 16.493], [1.285, 7.832, 13.417], [4.226, 0.777, 15.601]]}, "structure_after_r2SCAN": {"cell_angstrom": [10.5, 10.5, 29.0], "elements": "O O O O Si O O Si O O O Si O O Si O O Si O O O O O O O O O O Si O Si O Si O O Si O Si O O O O Si O Si O O Si O O Si Si Si O O Si O O O O O Si Si O Si Si O Si Si Si O O O O O O O O O O O Hf Hf O Hf Hf O O O O O O O O O O O O O Hf O Hf O Hf O O O Hf O O O O Hf O O O O O Hf O Hf O Hf Hf Hf Hf Hf Hf Hf Hf O O O Hf Hf O O Hf O O O Hf O Hf O O Pa Pa Ga Pa O O Pa Ga O O O O O O O O O O O Pa O O O Pa", "tags": "10111101010011110011001101001001100010001001010101010111000000010100100111211111222121211122212122222212121112221111221211211111212212222222111211111111111111111111111111", "positions_angstrom": [[1.202, 1.488, 10.023], [8.316, 8.392, 5.204], [2.539, 0.16, 16.872], [0.574, 0.277, 18.45], [1.5, 1.147, 11.623], [8.631, 3.671, 12.461], [6.318, 6.711, 5.025], [7.863, 7.447, 13.406], [1.421, 1.264, 5.279], [6.302, 0.006, 10.032], [6.534, 1.057, 5.704], [5.37, 5.598, 5.717], [3.902, 9.705, 9.914], [4.312, 5.384, 9.497], [8.898, 7.573, 10.565], [0.788, 2.267, 12.544], [9.181, 1.003, 5.345], [1.27, 0.757, 8.576], [8.89, 8.546, 14.064], [8.129, 1.755, 10.757], [0.269, 9.429, 5.48], [5.67, 9.144, 5.512], [6.895, 4.176, 10.554], [3.122, 7.546, 8.564], [2.613, 5.385, 7.32], [3.976, 3.654, 11.648], [7.86, 4.992, 7.881], [8.038, 2.604, 7.062], [4.299, 2.142, 11.315], [3.978, 0.631, 5.48], [2.709, 4.539, 5.936], [9.202, 6.301, 9.661], [2.656, 8.73, 9.524], [3.137, 3.019, 6.233], [5.168, 0.045, 7.777], [8.206, 8.943, 8.104], [1.425, 9.643, 9.014], [0.126, 0.5, 5.862], [1.202, 4.577, 5.343], [2.591, 0.856, 7.649], [1.026, 10.174, 12.133], [9.595, 8.329, 7.525], [6.825, 8.054, 5.786], [3.768, 6.524, 12.586], [2.78, 1.459, 6.148], [4.381, 1.784, 9.711], [8.992, 4.563, 5.542], [8.264, 3.372, 10.926], [10.44, 6.802, 5.551], [5.489, 7.631, 11.117], [10.389, 5.257, 6.024], [1.048, 8.553, 11.983], [3.793, 6.082, 8.16], [10.255, 8.137, 11.175], [9.388, 3.747, 9.787], [6.961, 0.789, 11.272], [3.939, 5.173, 5.048], [8.042, 10.459, 7.538], [7.034, 8.044, 7.415], [0.086, 0.824, 7.475], [4.993, 6.322, 7.117], [9.786, 8.22, 5.91], [7.77, 4.099, 6.531], [8.235, 8.761, 9.69], [9.235, 4.966, 8.75], [4.911, 0.309, 9.3], [6.305, 4.276, 5.873], [5.329, 0.082, 6.154], [0.002, 2.095, 13.965], [7.97, 1.132, 6.426], [10.423, 5.112, 7.659], [2.355, 8.207, 11.059], [1.971, 8.403, 19.187], [9.177, 1.202, 13.695], [5.231, 6.615, 23.638], [9.525, 6.729, 20.02], [6.285, 10.091, 16.237], [2.156, 3.057, 17.238], [4.401, 7.957, 17.476], [0.926, 1.215, 14.977], [7.994, 1.363, 21.876], [1.274, 8.36, 23.264], [3.86, -0.389, 22.165], [3.794, -0.021, 19.941], [9.108, 3.113, 22.165], [5.181, 4.713, 19.527], [5.272, 4.858, 21.682], [8.557, 6.124, 14.078], [4.709, 1.38, 17.8], [6.805, 4.839, 16.1], [7.673, 6.609, 23.69], [2.421, -0.389, 23.689], [2.745, 4.862, 21.877], [4.118, 6.5, 20.001], [-0.02, 6.613, 23.636], [4.064, 2.964, 19.994], [5.231, 3.111, 23.64], [0.023, 8.359, 21.679], [2.422, 3.111, 23.692], [1.273, 4.861, 23.264], [7.672, -0.39, 23.689], [6.526, 8.36, 23.266], [0.245, 5.075, 18.34], [1.274, 1.359, 23.265], [7.165, 2.383, 15.236], [0.022, 4.862, 21.678], [6.001, 9.583, 19.1], [7.493, 9.464, 17.736], [9.154, 3.261, 20.062], [2.744, 1.362, 21.876], [7.996, 8.36, 21.875], [7.993, 4.862, 21.874], [7.823, 4.15, 14.234], [1.243, 2.735, 19.793], [0.604, 8.554, 15.93], [5.43, 0.102, 13.929], [7.672, 3.112, 23.692], [5.272, 1.353, 21.682], [10.353, 7.077, 14.91], [0.021, 1.352, 21.68], [0.456, -0.085, 16.427], [6.252, 4.795, 13.218], [6.524, 1.359, 23.266], [3.981, 8.403, 19.291], [0.063, 8.559, 19.599], [5.793, 3.116, 16.71], [9.506, 1.511, 19.142], [5.341, 6.427, 16.56], [3.859, 3.112, 22.169], [5.757, 1.127, 19.504], [2.422, 6.61, 23.69], [5.272, 8.359, 21.682], [9.254, 8.297, 18.052], [9.11, -0.388, 22.163], [6.524, 4.861, 23.267], [2.744, 8.361, 21.875], [-0.019, 3.113, 23.634], [3.86, 6.613, 22.166], [5.232, -0.388, 23.638], [-0.02, -0.389, 23.636], [7.653, 0.916, 18.625], [0.502, 3.991, 16.588], [10.044, 3.458, 14.748], [9.11, 6.612, 22.163], [3.445, 9.077, 14.087], [6.321, 3.1, 18.735], [5.303, 5.322, 11.414], [8.554, 6.171, 18.118], [0.254, 4.267, 19.927], [7.616, 0.148, 14.502], [7.112, 7.502, 17.055], [1.33, 5.63, 15.01], [4.663, 8.644, 12.54], [2.697, 6.402, 14.076], [9.323, -0.414, 20.098], [4.655, 4.78, 17.554], [4.122, 6.406, 15.156], [9.63, 5.769, 16.33], [7.388, 10.192, 12.355], [9.945, 2.525, 17.432], [4.445, 2.231, 15.464], [5.749, 1.705, 11.907], [6.359, 7.873, 13.808], [7.952, 7.161, 11.807], [3.114, 1.169, 11.906], [2.588, 1.644, 18.706], [6.852, 5.776, 19.176], [8.889, -0.117, 16.324], [1.167, 7.61, 13.308], [4.176, 0.198, 15.562]]}, "run_times": ["melt and quench of 2 cells with the learned potential PET-MAD, 64 runs (170 atoms): 2,707 to 6,638 s each on 4 vCPUs (AMD EPYC, Intel Xeon).", "r²SCAN relaxation, 128 runs (170 atoms): 291 to 1,567 s each on 16 vCPUs (AMD EPYC, Intel Xeon).", "HSE06 single point, 4 runs (170 atoms): 476 to 1,054 s each on 16 vCPUs (AMD EPYC, Intel Xeon)."]}